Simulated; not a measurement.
{"formula": "AgScP2Se6", "space_group": "P-31c", "property": "point defect", "of": {"defect": "Sb on Se's site"}, "method": {"name": "HSE06 supercell at one k-point, with the atoms held where r²SCAN+rVV10 left them after a search in PBEsol, and corrected for its size", "program": "VASP 6.6.1, with our DFT code for the band gap and the permittivities, our DFT code for the search for higher spins, and pydefect 0.10.1 for the correction", "known_error": "Only two deep acceptors' levels were checked, which were 0.06 and 0.13 eV deeper than measured."}, "notes": ["Charges from +3 to −1 were calculated, in a supercell of 60 atoms whose images lie 11.2 Å apart. There, at one mean-value k-point, away from Γ, VASP relaxed 17 defect structures with PBEsol, and then, with r²SCAN+rVV10, the best at each charge that the defect held. A relaxation stops, often at its first step in the second functional, once it is predicted to gain under 4 meV more in the first or 8 meV in the second, and that gain is counted. One that runs out of steps may have up to 50 meV left. The size correction (after Kumagai and Oba) uses a static permittivity of 6.2 to 14.7 by axis.", "Only the nearest neighbours are listed, so longer bonds may be left out.", "The remaining notes are on the crystal's structure and ground state.", "r²SCAN+rVV10 puts Cu's and Ag's filled d levels too high, so such a compound's gap is typically 0.6 to 1.1 eV too narrow, and can close."], "caution": "Some of these results are doubtful; see the notes after them.", "structure": {"cell": {"a": 6.465, "c": 13.42}, "sites": [["Ag", "2c", "1/3", "2/3", 0.25], ["Sc", "2a", 0, 0, 0.25], ["P", "4f", "1/3", "2/3", 0.6668], ["Se", "12i", 0.0212, 0.3308, 0.6194]], "relaxed_in": "r²SCAN+rVV10", "starting_structure": "a calculated one from the Materials Project"}, "values": {"host_band_gap_eV": 2.39, "stable_charges": [3, 2, 1, 0, -1], "transition_levels": [{"charges": "+3/+2", "above_valence_band_eV": null, "below_conduction_band_eV": null}, {"charges": "+2/+1", "above_valence_band_eV": null, "below_conduction_band_eV": null}, {"charges": "+1/0", "above_valence_band_eV": null, "below_conduction_band_eV": null}, {"charges": "0/-1", "above_valence_band_eV": 1.11, "below_conduction_band_eV": 1.28}]}, "ground_state": {"method": "r²SCAN+rVV10", "program": "our DFT code", "energy_above_hull_meV_per_atom": 0, "magnetic_order": "none"}, "notes_on_the_results": {"notes": ["VASP then ran HSE06 on five of the defect's structures and on the perfect cell, with the atoms held. Those are the states that were stable in r²SCAN or might become so, and the hybrid hasn't tested any other charge. The valence-band top is the perfect cell's highest level, moved by r²SCAN's step from its k-point to the true top, and the gap of 2.4 eV is HSE06's by our DFT code.", "As the Fermi level rises through the gap, the defect's charge goes from +3 to +2, then +1, then 0, then −1. (0/−1) lies 1.11 eV above the valence-band top and 1.28 eV below the conduction-band bottom.", "At a charge of −1, it has 1 P at 2.50 Å, 1 Ag at 2.77 Å, 1 Sc at 2.91 Å and 1 Se at 2.99 Å, where Se had 1 P at 2.19 Å, 1 Sc at 2.72 Å and 1 Ag at 2.89 Å, and lies 0.3 Å off the site. At a charge of 0, with one unpaired electron and 43% of the atoms' spin on one Sb, it has 1 P at 2.49 Å, 1 Ag at 2.87 Å and 1 Sc at 2.94 Å, where Se had 1 P at 2.19 Å, 1 Sc at 2.72 Å and 1 Ag at 2.89 Å, and lies 0.3 Å off the site. At a charge of +1, it has 1 P at 2.54 Å, 1 Ag at 2.81 Å and 1 Sc at 3.01 Å, where Se had 1 P at 2.19 Å, 1 Sc at 2.72 Å and 1 Ag at 2.89 Å, and lies 0.4 Å off the site. At a charge of +2, with one unpaired electron and 62% of the atoms' spin on one Sb, it has 2 Se at 2.69 Å and 1 P at 3.25 Å, where Se had 1 P at 2.19 Å, and lies 1.3 Å off the site. At a charge of +3, it has 3 Se at 2.69 to 2.74 Å, where Se had 1 P at 2.19 Å (of which 1 P is now 3.56 Å away), and lies 1.6 Å off the site.", "Where a closed shell's last filled and first empty orbitals lay close in energy and were at least partly localised, our DFT code relaxed it in r²SCAN+rVV10 both without spin and as a triplet. For the charge of +1, where they lay 0.33 eV apart, the triplet was then relaxed in VASP too, and there it lies 0.05 eV higher than the closed shell. So the spin at +1 is unsure in r²SCAN+rVV10. Our DFT code then ran HSE06 on both spins, each held at its own structure in r²SCAN+rVV10. In HSE06 the triplet at +1 is 0.01 eV higher than the closed shell. That is too near for HSE06 to settle the spin. No state with opposed spins and no net moment was sought.", "That near the valence-band top, and at so high a charge, (+3/+2) may not lie in the gap at all, given the error of the correction for the cell's size.", "The charges +2 and +1 came out stable by no more than this method's error, so they may not all be stable.", "With two or more holes, this defect may have a lower structure than the search found, since the atoms around it can then bond or move in more ways than were tried. So the values that this is likeliest to change aren't given, and the others are for the structures that were found."]}, "run_times": {"this_property": ["Our DFT code, r²SCAN single point, 2 runs (20 atoms): 22 s (32 k-points) and 36 s (108 k-points) on 4 vCPUs (AMD EPYC).", "Our DFT code, r²SCAN single point with band energies, 3 runs (20 atoms, 32 k-points): from 12 s (bands at 40 k-points) to 18 s (bands at 45 k-points) on 16 vCPUs (AMD EPYC), summing to 43 s.", "Our DFT code, r²SCAN single point with band energies (20 atoms, 48 k-points, bands at 4 k-points): 37 s on 4 vCPUs (AMD EPYC).", "Our DFT code, HSE06 single point with band energies (20 atoms, 32 k-points, bands at 3 k-points): 3.2 min on 16 vCPUs (AMD EPYC).", "Our DFT code, r²SCAN DFPT Γ-point phonons, permittivity and Born charges with their ground state (20 atoms, 48 k-points, further k-points of its own for the field's response): 2.1 min on 16 vCPUs (AMD EPYC).", "pydefect, finite-size charge corrections, 26 runs: 2 to 3 s each on 4 vCPUs, summing to 58 s.", "Our DFT code, r²SCAN+rVV10 relaxation of a supercell's atoms, to compare its spins, 2 runs (60 atoms, 1 k-point): 6.7 min (3 steps) and 17 min (spin-polarised, 5 steps) on 4 vCPUs (Intel Xeon).", "Our DFT code, HSE06 single point of a supercell, to compare its spins, 2 runs (60 atoms, 1 k-point): 8.8 min and 16 min (spin-polarised) on 4 vCPUs (Intel Xeon).", "Its runs, timed or not, include those on the perfect crystal, and the semilocal search for the defect's structures."]}}